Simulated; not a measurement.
{"formula": "WFeB4", "space_group": "P-6m2", "property": "magnetic moments under pressure", "method": {"name": "r²SCAN, from cells of slightly less and more volume with the shape and atoms relaxed, at 0 K", "program": "dft", "known_error": "In our tests of r²SCAN on three strongly magnetic metals, the net moment's fall with pressure was within 12% of the measured one in two of them, but three times too small in YFe₂, and in 29 crystals whose d ln m/d ln V was 1 or more, another meta-GGA found no magnetic order in half, and typically differed by a factor of two in the rest."}, "notes": ["The values leave out spin–orbit coupling.", "The remaining notes are on the crystal's structure and ground state.", "r²SCAN puts the magnetic metals Cr, Fe and Co too low in energy beside many of their compounds, so one that has been made can seem unstable, most of all where that element is among its competing phases.", "r²SCAN can give a metal moments that are too large, or that the real one lacks, and can choose the wrong order."], "values": {"log_moment_slope_with_log_volume": 4.71, "hydrostatic_bulk_modulus_GPa": 241}, "structure": {"cell": {"a": 2.887, "c": 7.256}, "sites": [["W", "1a", 0, 0, 0], ["Fe", "1d", "1/3", "2/3", 0.5], ["B", "2g", 0, 0, 0.31], ["B", "2h", "1/3", "2/3", 0.2202]], "relaxed_in": "r²SCAN", "starting_structure": "a guess, made by putting other elements into another crystal's structure, and relaxing or resizing it with learned potentials"}, "ground_state": {"method": "r²SCAN", "program": "dft", "energy_above_hull_meV_per_atom": 113, "magnetic_order": "antiferromagnetic"}, "notes_on_the_results": {"notes": ["With 2% less and more volume (steps of 0.02 in ln V), and the shape and atoms relaxed, in the same magnetic order, the pressure changes by +5.13 and −4.52 GPa, which is a bulk modulus of 241 GPa. Each 1% of volume changes a by 0.36% and c by 0.28%.", "The integral of the spin density's size, which is 0.37 μB per atom, changes by −9.09% when squeezed and by +9.73% when stretched, so d ln m/d ln V is 4.71."]}, "run_times": {"this_property": ["r²SCAN relaxation in a fixed cell, 5 runs (12 atoms, 1,156 k-points, spin-polarised): from 16 s (3 steps) to 41 s (4 steps) on 16 vCPUs, summing to 2.5 min."]}}